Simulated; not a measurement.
{"material": "amorphous Sc₀.₅Ta₀.₅O₁.₇₁N₀.₁₉ on 4H-SiC", "family": "amorphous insulators on GaN and silicon carbide", "design": {"channel": "4H-SiC", "host": "Sc", "guest": "Ta", "share": 0.5, "nitrogen": 0.1}, "what": "one periodic stack of amorphous Sc₀.₅Ta₀.₅O₁.₇₁N₀.₁₉ and 4H-SiC(0001), with two interfaces", "formula": "Sc17Ta17C120H24N8O68Si120", "method": "Quenched from the melt with the learned potential PET-MAD, and partly relaxed in r²SCAN with the channel's inner planes held. The barriers use this stack's line-up, HSE06 edges for the channel, and dielectric-dependent PBE0 edges for the vibrating glass. The channel is two mirrored halves, whose backs are capped with hydrogen and face each other across a gap.", "check_against_measurements": {"summary": "Barriers for holes were compared with 18 photoemission values from three groups, mostly of simple oxides on GaN. A change of insulator within one group's values was 0.63 eV off, against 1.03 eV for predicting no change, but among the metal oxides alone it was hardly better than predicting no change. Barriers for electrons failed the same check (1.6 eV off, no better than no change), and oxynitrides, the interface's own dipole and the other properties are unchecked.", "properties": {"barrier for holes": {"bar": "missed, with an error in a change of 0.63 eV, where 0.5 was allowed and predicting no change gives 1.03", "least_change_taken_as_resolved": "0.65 eV"}}, "failed": {"barrier for electrons": "an error in a change of 1.63 eV, against a bar of 0.50 and 1.60 for predicting no change"}}, "known_limit": "Against 12 measured cases on GaN and SiC, ten of this method's conduction edges were within about 0.8 eV, as often high as low. MgO's was about 3 eV too low, and that of an oxide of Al and Ti 1.5 eV too high. So a change in the barrier for electrons between insulators was no better than predicting none.", "caveats": ["By our own rule, a cell is partly crystallised if its cations' strongest Bragg peak is over half a perfect crystal's. Glassy ones have 0.15 to 0.4 of it, and some lie between.", "The hybrid's gaps of these glasses can miss those of real films by about 2 eV either way. Silica's is 9.9 eV against a measured 8.9 (Afanas'ev and Stesmans, 2000), and MgO's barriers on GaN are 2.3 eV for holes and 0.1 for electrons, against a measured 1.2 and 2.8 (Supardan and colleagues, 2019)."], "quench_ps": 13.8, "partly_crystallised": false, "strongest_bragg_peak_of_the_cations": 0.285, "barriers_ev": {"electrons": 0.184, "holes": 1.702}, "r2scan_gap_at_one_k_point_ev": 1.9, "largest_force_left_ev_angstrom": 0.068, "structure_from_learned_potential": {"lattice_angstrom": [[9.228, 5.328, 0.0], [-9.228, 5.328, 0.0], [0.0, 0.0, 46.306]], "sites_fractional": [["Si", 0.0019, 0.5043, 0.5918], ["Si", 0.1688, 0.8344, 0.5915], ["Si", 0.0013, 0.0026, 0.5924], ["Si", 0.1675, 0.3356, 0.5922], ["Si", 0.3353, 0.6681, 0.5918], ["Si", 0.3341, 0.1683, 0.5922], ["Si", 0.5014, 0.5004, 0.5929], ["Si", 0.6683, 0.8337, 0.5914], ["Si", 0.5027, 0.0004, 0.5916], ["Si", 0.667, 0.3335, 0.5925], ["Si", 0.8334, 0.6683, 0.5912], ["Si", 0.8362, 0.1698, 0.5915], ["C", 0.1692, 0.6682, 0.578], ["C", 0.3357, 0.0011, 0.5787], ["C", 0.1671, 0.1691, 0.5786], ["C", 0.3344, 0.5009, 0.5788], ["C", 0.5015, 0.8334, 0.5783], ["C", 0.5012, 0.3348, 0.5786], ["C", 0.6667, 0.6675, 0.578], ["C", 0.8335, 0.0015, 0.5785], ["C", 0.6685, 0.1671, 0.5783], ["C", 0.8343, 0.5016, 0.5786], ["C", 0.0019, 0.8354, 0.5787], ["C", 0.0013, 0.336, 0.5784], ["Si", 0.167, 0.6667, 0.5374], ["Si", 0.3338, 0.0002, 0.5377], ["Si", 0.1667, 0.1673, 0.5378], ["Si", 0.3335, 0.4999, 0.5378], ["Si", 0.5002, 0.8332, 0.5374], ["Si", 0.5002, 0.3338, 0.5379], ["Si", 0.6664, 0.6666, 0.5374], ["Si", 0.8332, 0.0003, 0.5375], ["Si", 0.6669, 0.1666, 0.5375], ["Si", 0.8333, 0.5002, 0.5377], ["Si", 0.0003, 0.8338, 0.5376], ["Si", 0.0002, 0.3337, 0.5375], ["C", 0.1667, 0.5, 0.524], ["C", 0.3333, 0.8333, 0.524], ["C", 0.1667, 1.0, 0.524], ["C", 0.3333, 0.3333, 0.524], ["C", 0.5, 0.6667, 0.524], ["C", 0.5, 0.1667, 0.524], ["C", 0.6667, 0.5, 0.524], ["C", 0.8333, 0.8333, 0.524], ["C", 0.6667, 1.0, 0.524], ["C", 0.8333, 0.3333, 0.524], ["C", 0.0, 0.6667, 0.524], ["C", 0.0, 0.1667, 0.524], ["Si", 0.1667, 0.5, 0.4831], ["Si", 0.3333, 0.8333, 0.4831], ["Si", 0.1667, 1.0, 0.4831], ["Si", 0.3333, 0.3333, 0.4831], ["Si", 0.5, 0.6667, 0.4831], ["Si", 0.5, 0.1667, 0.4831], ["Si", 0.6667, 0.5, 0.4831], ["Si", 0.8333, 0.8333, 0.4831], ["Si", 0.6667, 1.0, 0.4831], ["Si", 0.8333, 0.3333, 0.4831], ["Si", 0.0, 0.6667, 0.4831], ["Si", 0.0, 0.1667, 0.4831], ["C", 0.1667, 0.6667, 0.4694], ["C", 0.3333, 0.0, 0.4694], ["C", 0.1667, 0.1667, 0.4694], ["C", 0.3333, 0.5, 0.4694], ["C", 0.5, 0.8333, 0.4694], ["C", 0.5, 0.3333, 0.4694], ["C", 0.6667, 0.6667, 0.4694], ["C", 0.8333, 0.0, 0.4694], ["C", 0.6667, 0.1667, 0.4694], ["C", 0.8333, 0.5, 0.4694], ["C", 0.0, 0.8333, 0.4694], ["C", 0.0, 0.3333, 0.4694], ["Si", 0.1667, 0.6667, 0.4287], ["Si", 0.3333, 0.0, 0.4287], ["Si", 0.1667, 0.1667, 0.4287], ["Si", 0.3333, 0.5, 0.4287], ["Si", 0.5, 0.8333, 0.4287], ["Si", 0.5, 0.3333, 0.4287], ["Si", 0.6667, 0.6667, 0.4287], ["Si", 0.8333, 0.0, 0.4287], ["Si", 0.6667, 0.1667, 0.4287], ["Si", 0.8333, 0.5, 0.4287], ["Si", 0.0, 0.8333, 0.4287], ["Si", 0.0, 0.3333, 0.4287], ["C", 1.0, 0.5, 0.4152], ["C", 0.1667, 0.8333, 0.4152], ["C", 0.0, 0.0, 0.4152], ["C", 0.1667, 0.3333, 0.4152], ["C", 0.3333, 0.6667, 0.4152], ["C", 0.3333, 0.1667, 0.4152], ["C", 0.5, 0.5, 0.4152], ["C", 0.6667, 0.8333, 0.4152], ["C", 0.5, 1.0, 0.4152], ["C", 0.6667, 0.3333, 0.4152], ["C", 0.8333, 0.6667, 0.4152], ["C", 0.8333, 0.1667, 0.4152], ["Si", 1.0, 0.5, 0.3743], ["Si", 0.1667, 0.8333, 0.3743], ["Si", 0.0, 0.0, 0.3743], ["Si", 0.1667, 0.3333, 0.3743], ["Si", 0.3333, 0.6667, 0.3743], ["Si", 0.3333, 0.1667, 0.3743], ["Si", 0.5, 0.5, 0.3743], ["Si", 0.6667, 0.8333, 0.3743], ["Si", 0.5, 1.0, 0.3743], ["Si", 0.6667, 0.3333, 0.3743], ["Si", 0.8333, 0.6667, 0.3743], ["Si", 0.8333, 0.1667, 0.3743], ["C", 0.1667, 0.6667, 0.3607], ["C", 0.3333, 0.0, 0.3607], ["C", 0.1667, 0.1667, 0.3607], ["C", 0.3333, 0.5, 0.3607], ["C", 0.5, 0.8333, 0.3607], ["C", 0.5, 0.3333, 0.3607], ["C", 0.6667, 0.6667, 0.3607], ["C", 0.8333, 0.0, 0.3607], ["C", 0.6667, 0.1667, 0.3607], ["C", 0.8333, 0.5, 0.3607], ["C", 0.0, 0.8333, 0.3607], ["C", 0.0, 0.3333, 0.3607], ["H", 0.1667, 0.6667, 0.3376], ["H", 0.3333, 0.0, 0.3376], ["H", 0.1667, 0.1667, 0.3376], ["H", 0.3333, 0.5, 0.3376], ["H", 0.5, 0.8333, 0.3376], ["H", 0.5, 0.3333, 0.3376], ["H", 0.6667, 0.6667, 0.3376], ["H", 0.8333, 0.0, 0.3376], ["H", 0.6667, 0.1667, 0.3376], ["H", 0.8333, 0.5, 0.3376], ["H", 0.0, 0.8333, 0.3376], ["H", 0.0, 0.3333, 0.3376], ["Si", 0.0003, 0.5035, 0.9991], ["Si", 0.1674, 0.8338, 0.9984], ["Si", 0.9999, 0.0017, 0.9998], ["Si", 0.1681, 0.3372, 0.0002], ["Si", 0.3356, 0.6714, 0.0003], ["Si", 0.3343, 0.1687, 0.9996], ["Si", 0.5003, 0.5032, 0.9995], ["Si", 0.6674, 0.8354, 0.0008], ["Si", 0.5011, 0.004, 1.0], ["Si", 0.6663, 0.3352, 0.9993], ["Si", 0.8304, 0.6709, 0.9982], ["Si", 0.8348, 0.1734, 0.9997], ["C", 0.1673, 0.669, 0.0131], ["C", 0.3331, 0.0016, 0.0131], ["C", 0.1673, 0.1682, 0.0131], ["C", 0.3341, 0.5038, 0.0134], ["C", 0.5019, 0.838, 0.0135], ["C", 0.5001, 0.3348, 0.0131], ["C", 0.6664, 0.6687, 0.0138], ["C", 0.8346, 0.0041, 0.0131], ["C", 0.6666, 0.1696, 0.0133], ["C", 0.8319, 0.5034, 0.0122], ["C", 0.0002, 0.8344, 0.0123], ["C", 0.0017, 0.3376, 0.0137], ["Si", 0.1666, 0.667, 0.054], ["Si", 0.3331, 0.0001, 0.0541], ["Si", 0.1668, 0.1667, 0.0542], ["Si", 0.3333, 0.5008, 0.0543], ["Si", 0.5003, 0.8342, 0.0544], ["Si", 0.5001, 0.3335, 0.0541], ["Si", 0.6668, 0.6667, 0.0543], ["Si", 0.8338, 0.0009, 0.0542], ["Si", 0.6665, 0.1672, 0.0542], ["Si", 0.8328, 0.5008, 0.0537], ["Si", 0.0, 0.8332, 0.0538], ["Si", 0.0004, 0.3343, 0.0542], ["C", 0.1667, 0.5, 0.0679], ["C", 0.3333, 0.8333, 0.0679], ["C", 0.1667, 1.0, 0.0679], ["C", 0.3333, 0.3333, 0.0679], ["C", 0.5, 0.6667, 0.0679], ["C", 0.5, 0.1667, 0.0679], ["C", 0.6667, 0.5, 0.0679], ["C", 0.8333, 0.8333, 0.0679], ["C", 0.6667, 1.0, 0.0679], ["C", 0.8333, 0.3333, 0.0679], ["C", 0.0, 0.6667, 0.0679], ["C", 0.0, 0.1667, 0.0679], ["Si", 0.1667, 0.5, 0.1087], ["Si", 0.3333, 0.8333, 0.1087], ["Si", 0.1667, 1.0, 0.1087], ["Si", 0.3333, 0.3333, 0.1087], ["Si", 0.5, 0.6667, 0.1087], ["Si", 0.5, 0.1667, 0.1087], ["Si", 0.6667, 0.5, 0.1087], ["Si", 0.8333, 0.8333, 0.1087], ["Si", 0.6667, 1.0, 0.1087], ["Si", 0.8333, 0.3333, 0.1087], ["Si", 0.0, 0.6667, 0.1087], ["Si", 0.0, 0.1667, 0.1087], ["C", 0.1667, 0.6667, 0.1224], ["C", 0.3333, 0.0, 0.1224], ["C", 0.1667, 0.1667, 0.1224], ["C", 0.3333, 0.5, 0.1224], ["C", 0.5, 0.8333, 0.1224], ["C", 0.5, 0.3333, 0.1224], ["C", 0.6667, 0.6667, 0.1224], ["C", 0.8333, 0.0, 0.1224], ["C", 0.6667, 0.1667, 0.1224], ["C", 0.8333, 0.5, 0.1224], ["C", 0.0, 0.8333, 0.1224], ["C", 0.0, 0.3333, 0.1224], ["Si", 0.1667, 0.6667, 0.1631], ["Si", 0.3333, 0.0, 0.1631], ["Si", 0.1667, 0.1667, 0.1631], ["Si", 0.3333, 0.5, 0.1631], ["Si", 0.5, 0.8333, 0.1631], ["Si", 0.5, 0.3333, 0.1631], ["Si", 0.6667, 0.6667, 0.1631], ["Si", 0.8333, 0.0, 0.1631], ["Si", 0.6667, 0.1667, 0.1631], ["Si", 0.8333, 0.5, 0.1631], ["Si", 0.0, 0.8333, 0.1631], ["Si", 0.0, 0.3333, 0.1631], ["C", 1.0, 0.5, 0.1766], ["C", 0.1667, 0.8333, 0.1766], ["C", 0.0, 0.0, 0.1766], ["C", 0.1667, 0.3333, 0.1766], ["C", 0.3333, 0.6667, 0.1766], ["C", 0.3333, 0.1667, 0.1766], ["C", 0.5, 0.5, 0.1766], ["C", 0.6667, 0.8333, 0.1766], ["C", 0.5, 1.0, 0.1766], ["C", 0.6667, 0.3333, 0.1766], ["C", 0.8333, 0.6667, 0.1766], ["C", 0.8333, 0.1667, 0.1766], ["Si", 1.0, 0.5, 0.2175], ["Si", 0.1667, 0.8333, 0.2175], ["Si", 0.0, 0.0, 0.2175], ["Si", 0.1667, 0.3333, 0.2175], ["Si", 0.3333, 0.6667, 0.2175], ["Si", 0.3333, 0.1667, 0.2175], ["Si", 0.5, 0.5, 0.2175], ["Si", 0.6667, 0.8333, 0.2175], ["Si", 0.5, 1.0, 0.2175], ["Si", 0.6667, 0.3333, 0.2175], ["Si", 0.8333, 0.6667, 0.2175], ["Si", 0.8333, 0.1667, 0.2175], ["C", 0.1667, 0.6667, 0.2311], ["C", 0.3333, 0.0, 0.2311], ["C", 0.1667, 0.1667, 0.2311], ["C", 0.3333, 0.5, 0.2311], ["C", 0.5, 0.8333, 0.2311], ["C", 0.5, 0.3333, 0.2311], ["C", 0.6667, 0.6667, 0.2311], ["C", 0.8333, 0.0, 0.2311], ["C", 0.6667, 0.1667, 0.2311], ["C", 0.8333, 0.5, 0.2311], ["C", 0.0, 0.8333, 0.2311], ["C", 0.0, 0.3333, 0.2311], ["H", 0.1667, 0.6667, 0.2542], ["H", 0.3333, 0.0, 0.2542], ["H", 0.1667, 0.1667, 0.2542], ["H", 0.3333, 0.5, 0.2542], ["H", 0.5, 0.8333, 0.2542], ["H", 0.5, 0.3333, 0.2542], ["H", 0.6667, 0.6667, 0.2542], ["H", 0.8333, 0.0, 0.2542], ["H", 0.6667, 0.1667, 0.2542], ["H", 0.8333, 0.5, 0.2542], ["H", 0.0, 0.8333, 0.2542], ["H", 0.0, 0.3333, 0.2542], ["O", 0.0125, 0.5, 0.75], ["O", 0.2631, 0.6956, 0.9073], ["O", 0.3361, 0.8137, 0.6744], ["Ta", 0.5041, 0.8419, 0.6562], ["O", 0.8195, 0.6866, 0.9628], ["O", 0.6689, 0.8328, 0.6281], ["O", 0.2578, 0.2284, 0.7436], ["N", 0.1849, 0.8396, 0.9611], ["N", 0.8585, 0.6612, 0.7361], ["O", 0.4949, 0.1693, 0.6815], ["Ta", 0.5388, 0.9839, 0.8251], ["Ta", 0.12, 0.1764, 0.714], ["O", 0.8158, 0.8224, 0.6776], ["O", 0.1641, 0.349, 0.6283], ["Ta", 0.4492, 0.692, 0.8935], ["O", 0.6579, 0.1151, 0.7932], ["Sc", 0.9013, 0.3443, 0.7215], ["Sc", 0.32, 0.1543, 0.6681], ["O", 0.3277, 0.1628, 0.6266], ["O", 0.1911, 0.291, 0.793], ["O", 0.9945, 0.1918, 0.6798], ["O", 0.1014, 0.6688, 0.856], ["Sc", 0.8213, 0.9069, 0.8401], ["N", 0.16, 0.1784, 0.9147], ["Ta", 0.9987, 0.3525, 0.6533], ["Ta", 0.6238, 0.2717, 0.7993], ["O", 0.1135, 0.7377, 0.7954], ["O", 0.1767, 0.5222, 0.8113], ["O", 0.1345, 0.3508, 0.8642], ["Ta", 0.7827, 0.809, 0.9356], ["O", 0.9936, 0.5057, 0.9643], ["O", 0.3422, 0.9067, 0.8443], ["Sc", 0.1043, 0.506, 0.8873], ["O", 0.8418, 0.1908, 0.9649], ["O", 0.3375, 0.1694, 0.9633], ["Ta", 0.6943, 0.4971, 0.7221], ["O", 0.2975, 0.2479, 0.8493], ["O", 0.8287, 0.9977, 0.9218], ["O", 0.0191, 0.2601, 0.7371], ["Ta", 0.5188, 0.1842, 0.9338], ["O", 0.0335, 0.7099, 0.6821], ["Sc", 0.8609, 0.4066, 0.9331], ["O", 0.8525, 0.1826, 0.6281], ["Ta", 0.9962, 0.7531, 0.8784], ["O", 0.8482, 0.335, 0.6785], ["Ta", 0.3931, 0.4022, 0.7699], ["O", 0.4606, 0.4912, 0.8055], ["Sc", 0.3356, 0.4776, 0.6585], ["O", 0.6789, 0.5198, 0.6815], ["O", 0.3429, 0.6784, 0.6277], ["Ta", 0.6737, 0.6453, 0.6534], ["O", 0.3463, 0.5103, 0.9089], ["O", 0.9984, 0.001, 0.9636], ["Sc", 0.2905, 0.4335, 0.832], ["O", 0.6401, 0.7125, 0.9067], ["O", 0.4933, 0.4984, 0.9649], ["Ta", 0.1194, 0.1645, 0.8755], ["O", 0.1678, 0.8205, 0.6269], ["O", 0.7234, 0.3455, 0.7335], ["O", 0.312, 0.5106, 0.7549], ["O", 0.9797, 0.3362, 0.9128], ["O", 0.0044, 0.9973, 0.7366], ["Sc", 0.9653, 0.8336, 0.7062], ["Sc", 0.0818, 0.0743, 0.7796], ["Sc", 0.3484, 0.3665, 0.9372], ["O", 0.3688, 0.638, 0.8562], ["O", 0.6645, 0.9995, 0.6726], ["O", 0.8182, 0.6686, 0.6265], ["O", 0.3485, 0.6975, 0.965], ["O", 0.9911, 0.0047, 0.627], ["O", 0.172, 0.3313, 0.9648], ["O", 0.9149, 0.9795, 0.8042], ["Sc", 0.7164, 0.0437, 0.8934], ["O", 0.1591, 0.5084, 0.6741], ["Sc", 0.1568, 0.9972, 0.9361], ["O", 0.4866, 0.2757, 0.7764], ["Sc", 0.1241, 0.4197, 0.7708], ["N", 0.5083, 0.5116, 0.63], ["O", 0.7928, 0.4525, 0.7985], ["Sc", 0.9368, 0.6044, 0.7721], ["N", 0.014, 0.5113, 0.6291], ["O", 0.2203, 0.0361, 0.8032], ["O", 0.5143, 0.9919, 0.6273], ["O", 0.522, 0.8839, 0.9111], ["Sc", 0.6453, 0.1879, 0.658], ["Sc", 0.9952, 0.1915, 0.94], ["O", 0.6622, 0.3232, 0.963], ["O", 0.5416, 0.4975, 0.7405], ["Ta", 0.2273, 0.7137, 0.8216], ["Ta", 0.1461, 0.6863, 0.6564], ["O", 0.6745, 0.2001, 0.9116], ["O", 0.5121, 0.6779, 0.6724], ["N", 0.1356, 0.9705, 0.8666], ["N", 0.5222, 0.17, 0.8337], ["O", 0.4859, 0.3149, 0.9157], ["O", 0.9467, 0.5689, 0.9004], ["O", 0.9647, 0.8323, 0.9144], ["O", 0.1297, 0.0279, 0.6895], ["N", 0.6445, 0.941, 0.8517], ["Ta", 0.3353, 0.8328, 0.94], ["Ta", 0.2978, 0.0701, 0.8391], ["O", 0.4954, 0.0075, 0.9637], ["O", 0.6727, 0.8304, 0.9654], ["O", 0.9172, 0.0655, 0.8693], ["O", 0.2864, 0.3135, 0.6859], ["O", 0.4183, 0.8144, 0.803], ["Sc", 0.8636, 0.0062, 0.6566], ["O", 0.8494, 0.7358, 0.8562], ["O", 0.668, 0.3222, 0.6269], ["O", 0.349, 0.0103, 0.9185]]}, "structure_after_r2scan": {"lattice_angstrom": [[9.228, 5.328, 0.0], [-9.228, 5.328, 0.0], [0.0, 0.0, 46.306]], "sites_fractional": [["Si", 0.9999, 0.502, 0.5917], ["Si", 0.1666, 0.8322, 0.5917], ["Si", 0.9998, 0.0005, 0.5929], ["Si", 0.1657, 0.3331, 0.5925], ["Si", 0.3335, 0.6669, 0.5917], ["Si", 0.3337, 0.1663, 0.5932], ["Si", 0.499, 0.4981, 0.593], ["Si", 0.6669, 0.8322, 0.5914], ["Si", 0.5012, 0.9989, 0.592], ["Si", 0.666, 0.3319, 0.5924], ["Si", 0.8314, 0.6663, 0.5911], ["Si", 0.8346, 0.1675, 0.5917], ["C", 0.1673, 0.6666, 0.5781], ["C", 0.3341, 0.9995, 0.5792], ["C", 0.1668, 0.1671, 0.5793], ["C", 0.3322, 0.4993, 0.5791], ["C", 0.5004, 0.8325, 0.5785], ["C", 0.4996, 0.3325, 0.5789], ["C", 0.6651, 0.6661, 0.5781], ["C", 0.8328, 0.0001, 0.5787], ["C", 0.6672, 0.1654, 0.5786], ["C", 0.8329, 0.5001, 0.5786], ["C", 0.0003, 0.8338, 0.579], ["C", 0.9999, 0.3339, 0.5786], ["Si", 0.1667, 0.6664, 0.5374], ["Si", 0.3336, 0.0001, 0.5379], ["Si", 0.1668, 0.1669, 0.538], ["Si", 0.333, 0.4995, 0.5378], ["Si", 0.5001, 0.8331, 0.5375], ["Si", 0.4998, 0.3332, 0.538], ["Si", 0.666, 0.6663, 0.5374], ["Si", 0.833, 0.0, 0.5376], ["Si", 0.6667, 0.1662, 0.5376], ["Si", 0.8331, 0.4999, 0.5376], ["Si", 0.0001, 0.8336, 0.5378], ["Si", 1.0, 0.3333, 0.5375], ["C", 0.1667, 0.5, 0.524], ["C", 0.3333, 0.8333, 0.524], ["C", 0.1667, 1.0, 0.524], ["C", 0.3333, 0.3333, 0.524], ["C", 0.5, 0.6667, 0.524], ["C", 0.5, 0.1667, 0.524], ["C", 0.6667, 0.5, 0.524], ["C", 0.8333, 0.8333, 0.524], ["C", 0.6667, 1.0, 0.524], ["C", 0.8333, 0.3333, 0.524], ["C", 0.0, 0.6667, 0.524], ["C", 0.0, 0.1667, 0.524], ["Si", 0.1667, 0.5, 0.4831], ["Si", 0.3333, 0.8333, 0.4831], ["Si", 0.1667, 1.0, 0.4831], ["Si", 0.3333, 0.3333, 0.4831], ["Si", 0.5, 0.6667, 0.4831], ["Si", 0.5, 0.1667, 0.4831], ["Si", 0.6667, 0.5, 0.4831], ["Si", 0.8333, 0.8333, 0.4831], ["Si", 0.6667, 1.0, 0.4831], ["Si", 0.8333, 0.3333, 0.4831], ["Si", 0.0, 0.6667, 0.4831], ["Si", 0.0, 0.1667, 0.4831], ["C", 0.1667, 0.6667, 0.4694], ["C", 0.3333, 0.0, 0.4694], ["C", 0.1667, 0.1667, 0.4694], ["C", 0.3333, 0.5, 0.4694], ["C", 0.5, 0.8333, 0.4694], ["C", 0.5, 0.3333, 0.4694], ["C", 0.6667, 0.6667, 0.4694], ["C", 0.8333, 0.0, 0.4694], ["C", 0.6667, 0.1667, 0.4694], ["C", 0.8333, 0.5, 0.4694], ["C", 0.0, 0.8333, 0.4694], ["C", 0.0, 0.3333, 0.4694], ["Si", 0.1667, 0.6667, 0.4287], ["Si", 0.3333, 0.0, 0.4287], ["Si", 0.1667, 0.1667, 0.4287], ["Si", 0.3333, 0.5, 0.4287], ["Si", 0.5, 0.8333, 0.4287], ["Si", 0.5, 0.3333, 0.4287], ["Si", 0.6667, 0.6667, 0.4287], ["Si", 0.8333, 0.0, 0.4287], ["Si", 0.6667, 0.1667, 0.4287], ["Si", 0.8333, 0.5, 0.4287], ["Si", 0.0, 0.8333, 0.4287], ["Si", 0.0, 0.3333, 0.4287], ["C", 1.0, 0.5, 0.4152], ["C", 0.1667, 0.8333, 0.4152], ["C", 0.0, 0.0, 0.4152], ["C", 0.1667, 0.3333, 0.4152], ["C", 0.3333, 0.6667, 0.4152], ["C", 0.3333, 0.1667, 0.4152], ["C", 0.5, 0.5, 0.4152], ["C", 0.6667, 0.8333, 0.4152], ["C", 0.5, 1.0, 0.4152], ["C", 0.6667, 0.3333, 0.4152], ["C", 0.8333, 0.6667, 0.4152], ["C", 0.8333, 0.1667, 0.4152], ["Si", 1.0, 0.5, 0.3743], ["Si", 0.1667, 0.8333, 0.3743], ["Si", 0.0, 0.0, 0.3743], ["Si", 0.1667, 0.3333, 0.3743], ["Si", 0.3333, 0.6667, 0.3743], ["Si", 0.3333, 0.1667, 0.3743], ["Si", 0.5, 0.5, 0.3743], ["Si", 0.6667, 0.8333, 0.3743], ["Si", 0.5, 1.0, 0.3743], ["Si", 0.6667, 0.3333, 0.3743], ["Si", 0.8333, 0.6667, 0.3743], ["Si", 0.8333, 0.1667, 0.3743], ["C", 0.1667, 0.6667, 0.3607], ["C", 0.3333, 0.0, 0.3607], ["C", 0.1667, 0.1667, 0.3607], ["C", 0.3333, 0.5, 0.3607], ["C", 0.5, 0.8333, 0.3607], ["C", 0.5, 0.3333, 0.3607], ["C", 0.6667, 0.6667, 0.3607], ["C", 0.8333, 0.0, 0.3607], ["C", 0.6667, 0.1667, 0.3607], ["C", 0.8333, 0.5, 0.3607], ["C", 0.0, 0.8333, 0.3607], ["C", 0.0, 0.3333, 0.3607], ["H", 0.1667, 0.6667, 0.3376], ["H", 0.3333, 0.0, 0.3376], ["H", 0.1667, 0.1667, 0.3376], ["H", 0.3333, 0.5, 0.3376], ["H", 0.5, 0.8333, 0.3376], ["H", 0.5, 0.3333, 0.3376], ["H", 0.6667, 0.6667, 0.3376], ["H", 0.8333, 0.0, 0.3376], ["H", 0.6667, 0.1667, 0.3376], ["H", 0.8333, 0.5, 0.3376], ["H", 0.0, 0.8333, 0.3376], ["H", 0.0, 0.3333, 0.3376], ["Si", 0.9999, 0.5003, 0.9994], ["Si", 0.1666, 0.8304, 0.9988], ["Si", 0.9998, 0.9987, 0.9999], ["Si", 0.1679, 0.3341, 0.9999], ["Si", 0.3344, 0.6679, 0.0007], ["Si", 0.3338, 0.1659, 0.9994], ["Si", 0.4991, 0.4999, 0.9993], ["Si", 0.6664, 0.8322, 0.0008], ["Si", 0.5, 0.0003, 0.0002], ["Si", 0.6655, 0.3319, 0.9994], ["Si", 0.8292, 0.6675, 0.9985], ["Si", 0.8348, 0.1711, 0.9996], ["C", 0.1665, 0.666, 0.0134], ["C", 0.3326, 0.9992, 0.0131], ["C", 0.1671, 0.1659, 0.013], ["C", 0.3334, 0.5008, 0.0133], ["C", 0.5012, 0.8349, 0.0136], ["C", 0.4998, 0.3325, 0.0129], ["C", 0.665, 0.6656, 0.0138], ["C", 0.8339, 0.0016, 0.0129], ["C", 0.6662, 0.1667, 0.0132], ["C", 0.8313, 0.5006, 0.0122], ["C", 0.9994, 0.8316, 0.0124], ["C", 0.0018, 0.3349, 0.0136], ["Si", 0.1664, 0.6664, 0.0541], ["Si", 0.3329, 0.9998, 0.0541], ["Si", 0.1667, 0.1663, 0.0541], ["Si", 0.3331, 0.5001, 0.0542], ["Si", 0.5003, 0.8337, 0.0544], ["Si", 0.5, 0.333, 0.054], ["Si", 0.6663, 0.666, 0.0543], ["Si", 0.8337, 0.0005, 0.054], ["Si", 0.6665, 0.1666, 0.0542], ["Si", 0.8325, 0.5002, 0.0537], ["Si", 0.9999, 0.8327, 0.0538], ["Si", 0.0006, 0.3338, 0.0541], ["C", 0.1667, 0.5, 0.0679], ["C", 0.3333, 0.8333, 0.0679], ["C", 0.1667, 1.0, 0.0679], ["C", 0.3333, 0.3333, 0.0679], ["C", 0.5, 0.6667, 0.0679], ["C", 0.5, 0.1667, 0.0679], ["C", 0.6667, 0.5, 0.0679], ["C", 0.8333, 0.8333, 0.0679], ["C", 0.6667, 1.0, 0.0679], ["C", 0.8333, 0.3333, 0.0679], ["C", 0.0, 0.6667, 0.0679], ["C", 0.0, 0.1667, 0.0679], ["Si", 0.1667, 0.5, 0.1087], ["Si", 0.3333, 0.8333, 0.1087], ["Si", 0.1667, 1.0, 0.1087], ["Si", 0.3333, 0.3333, 0.1087], ["Si", 0.5, 0.6667, 0.1087], ["Si", 0.5, 0.1667, 0.1087], ["Si", 0.6667, 0.5, 0.1087], ["Si", 0.8333, 0.8333, 0.1087], ["Si", 0.6667, 1.0, 0.1087], ["Si", 0.8333, 0.3333, 0.1087], ["Si", 0.0, 0.6667, 0.1087], ["Si", 0.0, 0.1667, 0.1087], ["C", 0.1667, 0.6667, 0.1224], ["C", 0.3333, 0.0, 0.1224], ["C", 0.1667, 0.1667, 0.1224], ["C", 0.3333, 0.5, 0.1224], ["C", 0.5, 0.8333, 0.1224], ["C", 0.5, 0.3333, 0.1224], ["C", 0.6667, 0.6667, 0.1224], ["C", 0.8333, 0.0, 0.1224], ["C", 0.6667, 0.1667, 0.1224], ["C", 0.8333, 0.5, 0.1224], ["C", 0.0, 0.8333, 0.1224], ["C", 0.0, 0.3333, 0.1224], ["Si", 0.1667, 0.6667, 0.1631], ["Si", 0.3333, 0.0, 0.1631], ["Si", 0.1667, 0.1667, 0.1631], ["Si", 0.3333, 0.5, 0.1631], ["Si", 0.5, 0.8333, 0.1631], ["Si", 0.5, 0.3333, 0.1631], ["Si", 0.6667, 0.6667, 0.1631], ["Si", 0.8333, 0.0, 0.1631], ["Si", 0.6667, 0.1667, 0.1631], ["Si", 0.8333, 0.5, 0.1631], ["Si", 0.0, 0.8333, 0.1631], ["Si", 0.0, 0.3333, 0.1631], ["C", 1.0, 0.5, 0.1766], ["C", 0.1667, 0.8333, 0.1766], ["C", 0.0, 0.0, 0.1766], ["C", 0.1667, 0.3333, 0.1766], ["C", 0.3333, 0.6667, 0.1766], ["C", 0.3333, 0.1667, 0.1766], ["C", 0.5, 0.5, 0.1766], ["C", 0.6667, 0.8333, 0.1766], ["C", 0.5, 1.0, 0.1766], ["C", 0.6667, 0.3333, 0.1766], ["C", 0.8333, 0.6667, 0.1766], ["C", 0.8333, 0.1667, 0.1766], ["Si", 1.0, 0.5, 0.2175], ["Si", 0.1667, 0.8333, 0.2175], ["Si", 0.0, 0.0, 0.2175], ["Si", 0.1667, 0.3333, 0.2175], ["Si", 0.3333, 0.6667, 0.2175], ["Si", 0.3333, 0.1667, 0.2175], ["Si", 0.5, 0.5, 0.2175], ["Si", 0.6667, 0.8333, 0.2175], ["Si", 0.5, 1.0, 0.2175], ["Si", 0.6667, 0.3333, 0.2175], ["Si", 0.8333, 0.6667, 0.2175], ["Si", 0.8333, 0.1667, 0.2175], ["C", 0.1667, 0.6667, 0.2311], ["C", 0.3333, 0.0, 0.2311], ["C", 0.1667, 0.1667, 0.2311], ["C", 0.3333, 0.5, 0.2311], ["C", 0.5, 0.8333, 0.2311], ["C", 0.5, 0.3333, 0.2311], ["C", 0.6667, 0.6667, 0.2311], ["C", 0.8333, 0.0, 0.2311], ["C", 0.6667, 0.1667, 0.2311], ["C", 0.8333, 0.5, 0.2311], ["C", 0.0, 0.8333, 0.2311], ["C", 0.0, 0.3333, 0.2311], ["H", 0.1667, 0.6667, 0.2542], ["H", 0.3333, 0.0, 0.2542], ["H", 0.1667, 0.1667, 0.2542], ["H", 0.3333, 0.5, 0.2542], ["H", 0.5, 0.8333, 0.2542], ["H", 0.5, 0.3333, 0.2542], ["H", 0.6667, 0.6667, 0.2542], ["H", 0.8333, 0.0, 0.2542], ["H", 0.6667, 0.1667, 0.2542], ["H", 0.8333, 0.5, 0.2542], ["H", 0.0, 0.8333, 0.2542], ["H", 0.0, 0.3333, 0.2542], ["O", 0.0031, 0.4456, 0.7457], ["O", 0.2622, 0.6908, 0.9062], ["O", 0.3373, 0.8152, 0.6747], ["Ta", 0.5024, 0.8347, 0.6562], ["O", 0.8159, 0.6799, 0.9631], ["O", 0.6653, 0.8303, 0.6282], ["O", 0.245, 0.1819, 0.7429], ["N", 0.1841, 0.8333, 0.9614], ["N", 0.8311, 0.5948, 0.7316], ["O", 0.517, 0.2059, 0.6843], ["Ta", 0.5099, 0.9255, 0.8257], ["Ta", 0.1077, 0.1375, 0.7141], ["O", 0.8076, 0.812, 0.6775], ["O", 0.1586, 0.3407, 0.6289], ["Ta", 0.4457, 0.6924, 0.89], ["O", 0.632, 0.0462, 0.7935], ["Sc", 0.8852, 0.2757, 0.7206], ["Sc", 0.3193, 0.1396, 0.6694], ["O", 0.3318, 0.1609, 0.628], ["O", 0.1849, 0.2533, 0.7924], ["O", 0.9787, 0.1783, 0.6844], ["O", 0.0755, 0.6312, 0.8546], ["Sc", 0.805, 0.8694, 0.842], ["N", 0.1555, 0.1627, 0.9134], ["Ta", 0.9958, 0.3516, 0.6531], ["Ta", 0.6083, 0.2117, 0.7974], ["O", 0.0794, 0.6753, 0.7925], ["O", 0.1535, 0.4737, 0.81], ["O", 0.1254, 0.3205, 0.8634], ["Ta", 0.7758, 0.7977, 0.9356], ["O", 0.9939, 0.5005, 0.9646], ["O", 0.313, 0.8622, 0.8418], ["Sc", 0.1104, 0.4918, 0.8867], ["O", 0.8444, 0.19, 0.9646], ["O", 0.3368, 0.164, 0.9631], ["Ta", 0.6726, 0.4243, 0.717], ["O", 0.284, 0.2132, 0.8482], ["O", 0.8251, 0.9892, 0.9225], ["O", 0.0006, 0.199, 0.7421], ["Ta", 0.5155, 0.1771, 0.934], ["O", 0.0333, 0.6958, 0.6818], ["Sc", 0.862, 0.3895, 0.9343], ["O", 0.8487, 0.1779, 0.6287], ["Ta", 0.9834, 0.7262, 0.8793], ["O", 0.8429, 0.3266, 0.679], ["Ta", 0.3839, 0.3558, 0.7693], ["O", 0.4504, 0.4538, 0.8043], ["Sc", 0.33, 0.4612, 0.6591], ["O", 0.6702, 0.5072, 0.6794], ["O", 0.3385, 0.6783, 0.6279], ["Ta", 0.6694, 0.6365, 0.6532], ["O", 0.3514, 0.509, 0.9066], ["O", 0.0003, 0.9969, 0.9638], ["Sc", 0.2776, 0.3988, 0.8308], ["O", 0.6349, 0.7074, 0.9065], ["O", 0.4906, 0.4929, 0.9646], ["Ta", 0.1065, 0.1354, 0.8747], ["O", 0.1645, 0.8166, 0.6273], ["O", 0.7149, 0.288, 0.7351], ["O", 0.3069, 0.4644, 0.7527], ["O", 0.984, 0.3253, 0.9128], ["O", 0.9877, 0.9501, 0.736], ["Sc", 0.9403, 0.7902, 0.7065], ["Sc", 0.056, 0.0354, 0.779], ["Sc", 0.3497, 0.3656, 0.9362], ["O", 0.3259, 0.6047, 0.8555], ["O", 0.6591, 0.9943, 0.6734], ["O", 0.8152, 0.6637, 0.6265], ["O", 0.3452, 0.6902, 0.9652], ["O", 0.9885, 0.0024, 0.6277], ["O", 0.1725, 0.3258, 0.9644], ["O", 0.8979, 0.9464, 0.806], ["Sc", 0.7093, 0.0264, 0.8942], ["O", 0.1599, 0.5024, 0.6736], ["Sc", 0.1526, 0.985, 0.9363], ["O", 0.4645, 0.2198, 0.7777], ["Sc", 0.1185, 0.3813, 0.7693], ["N", 0.4998, 0.5059, 0.63], ["O", 0.779, 0.3895, 0.7973], ["Sc", 0.9088, 0.5346, 0.7673], ["N", 0.0106, 0.5052, 0.6293], ["O", 0.1933, 0.993, 0.8028], ["O", 0.5128, 0.9918, 0.628], ["O", 0.5174, 0.8736, 0.9118], ["Sc", 0.6443, 0.1857, 0.6573], ["Sc", 0.9954, 0.1813, 0.9402], ["O", 0.6601, 0.3162, 0.9631], ["O", 0.53, 0.4271, 0.7387], ["Ta", 0.1955, 0.6636, 0.8203], ["Ta", 0.1507, 0.6827, 0.6559], ["O", 0.6704, 0.1851, 0.9123], ["O", 0.506, 0.6695, 0.6724], ["N", 0.1226, 0.9398, 0.8662], ["N", 0.5067, 0.1203, 0.833], ["O", 0.4866, 0.3094, 0.9156], ["O", 0.9469, 0.5541, 0.902], ["O", 0.956, 0.8174, 0.9144], ["O", 0.1234, 0.0003, 0.6892], ["N", 0.6052, 0.8758, 0.8553], ["Ta", 0.3332, 0.8242, 0.9402], ["Ta", 0.2815, 0.0348, 0.8376], ["O", 0.4925, 0.9993, 0.9638], ["O", 0.6697, 0.825, 0.9654], ["O", 0.8997, 0.0378, 0.869], ["O", 0.2718, 0.2875, 0.6857], ["O", 0.39, 0.7612, 0.8026], ["Sc", 0.8579, 0.9985, 0.6571], ["O", 0.8295, 0.7006, 0.8584], ["O", 0.6694, 0.3213, 0.627], ["O", 0.3467, 0.002, 0.9187]]}, "definitions": "The barrier for holes is the channel's valence edge less the insulator's, and that for electrons is the insulator's conduction edge less the channel's. By our own rule, the glass's valence edge passes over one filled level for every 20 anions, which in oxides usually puts it 0.2 to 0.7 eV under the highest, and with nitrogen can put it further. Its conduction edge passes over up to as many empty levels that are spread over fewer than ten atoms.", "run_times": ["r²SCAN and HSE06 on the channel's crystal (8 atoms): 8 s on 16 vCPUs (Intel Xeon).", "melt, quench and vibrations of the glass with PET-MAD, 6 runs (99 atoms): 1,818 to 2,136 s each on 4 vCPUs (AMD EPYC).", "r²SCAN relaxation of the glass in the DFT code, 6 runs (99 atoms): 211 to 496 s each on 16 vCPUs (Intel Xeon).", "levels of the glass in the DFT code, once with HSE06 and twice with dielectric-dependent PBE0, 6 runs (99 atoms): 332 to 553 s each on 16 vCPUs (Intel Xeon).", "melt and quench of the insulator on the channel with PET-MAD, 10 runs (278 atoms): 973 to 2,416 s each on 16 vCPUs (AMD EPYC, Intel Xeon).", "r²SCAN relaxation of the stack in the DFT code, 10 runs (374 atoms): 226 to 627 s each on 16 vCPUs (Intel Xeon)."]}